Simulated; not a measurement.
{"film": "amorphous In–Ga oxide (In:Ga = 1:1)", "defect": "one Cl in place of an O", "series": "Cl atoms in place of O in amorphous In–Ga oxide (In:Ga = 1:1), from site to site", "method": "Plane-wave PAW DFT in our DFT code, at the one k-point (¼, ¼, ¼) and at the film's own fixed lattice. r²SCAN found the structures, with the middle of a smooth cutoff at 330 eV in the searches and then at 540 eV. HSE06, DD-PBE0 and HISS are single points at those structures, at 510 eV. DD-PBE0 has 1/ε∞ = 0.275 of exact exchange, by the film's calculated ε∞, and HISS is a double range-separated hybrid. An even number of electrons was relaxed without spin, and then tested for a lower magnetic state in r²SCAN, but not in the hybrids. \"HSE06, relaxed\" is no single point, but has each structure converged again in HSE06. At each charge DFT relaxed starting structures about the site. Where a first round of those gave a form of the wanted sort, with an even number of electrons, a learned potential proposed more. The lowest form of that sort was taken, which needn't be the lowest in the cell. Where hops were searched, it then settled, step by step, into any lower minimum that it reaches with its charge kept, either over less than 0.2 eV or, if that minimum is no hop away, by a way no higher than its lowest hop. The film wasn't annealed about it. At +1 it's the ion Cl⁻ at the chosen O's site, or within 2.5 Å of it. At −1, r²SCAN searched for a form that traps two further electrons on metals, of which one lies within 4.2 Å of that site or of the ion. Where there is none, or the level (+1/−1) lies over the conduction edge, it's a shallow donor as far as this search shows, and any such trap is at most metastable. Its starts had the ion at or beside its site, so that form and level are for an ion that has had no time to diffuse away. Parting into a neutral vacancy and a distant ion is often lower, and is estimated apart, where both were calculated. That adds the vacancy's formation energy to that of the added ion that is its cell's lowest in r²SCAN, with no interaction or barrier. Charge 0 wasn't searched, since all three traps of one electron that we tested gave it to the band in a larger cell. A formation energy has the Fermi level at the same method's conduction edge, counts Cl from ½Cl₂ and O from ½O₂ at rest, and has Kumagai and Oba's correction for a charge's images. A level (q/q′) is the Fermi level at which those charges' lowest forms tie. Unless they say otherwise, levels are counted from the same method's conduction edge in the perfect cell, with its atoms at rest, so a positive one is in the band. The valence edge is that cell's highest filled level, and a level under it means that the holes would rather be in the band. Two charges' forms may lie at different places, and what is calculated from both then includes the energy of that move. The edges are from a 2×2×2 mesh through Γ. Electrons that spread over more than a quarter of the atoms are the band's, and give no value. Atoms' charges and spins, lengths and harmonic wavenumbers are r²SCAN's, the last with all but the defect's own atoms held. A free energy adds the ideal gases, those atoms' modes and an O₂'s spin states, less the chosen O's three modes for each O of the film that those atoms include or replace, and no other change in the film's vibrations or edges. To see whether the glass itself had relaxed, each of r²SCAN's forms was undone and relaxed, which can miss a gain. A form one hop away wasn't, and may include one. It's the end of a hop that was recorded, and others may end lower. In, Ga and Zn count as bonded to O, F or N within 2.65, 2.35 and 2.5 Å, and to Cl within 0.35 more. Two anions are bonded within 2.1 Å, or 2.3 with Cl. A metal's count of O leaves out an added O₂. Its bond to O is broken or made if it passes that length by 0.15 Å on both sides. Coordinates are in Å from the middle of the defect's anions, or from the O that has most of a lone hole, as are a form's distances to the chosen site and to other forms. The film's change leaves out any atom that is added or taken out, with its bonds.", "film's_making": "The film is modelled by 8 cubic, periodic and stoichiometric cells of 180 atoms, with no surface and no hydrogen of their own. A learned potential cooled each from a melt, at 10 K/ps from 1,900 to 700 K, at no pressure. r²SCAN relaxed the cells to zero pressure, though a cube keeps a shear stress of about 1 GPa, and aged them: it put a vacancy (neutral, and +2) or a proton at each O, or a hydride beside each metal atom, relaxed, undid that and relaxed again, and kept any form that was over 0.04 eV lower with no O–O or metal–metal bond. A wider search can still find lower ones. A sputtered or ALD film isn't made so, and its structure may differ.", "known_errors": "At 30 sites of ten such defects in three compositions, r²SCAN's search was repeated with up to twice the starts and other random shakes. Of their 55 forms, 51 kept their energy within 0.05 eV. The other four differed by 0.3 to 0.5 eV (20 to 35% of r²SCAN's mean gap), two each way, so a search can miss a lower form. The two that fell were among the five traps beside F or Cl, so the level (+1/−1) may well be too high, there by 0.15 eV. In cells four times as large, relaxed again in r²SCAN at the lower cutoff and with no new search, 55 formation energies moved by 0.13 eV, and 39 levels by 0.12 (root mean squares; both about 9% of that gap). Those of charged added O, of two holes and of two trapped electrons moved by up to 0.5. At the same structures, 16 r²SCAN levels differed in VASP by 0.04 eV, and 47 formation energies by 0.08 (root mean squares; 3 and 6% of that gap). At 15 sites this defect's formation energy at +1 was higher there, by 0.13 eV (9%) on average, for a reason that we haven't traced. From each method's conduction edge, 27 two-electron levels of added O, and of N, F or Cl in an O's place, lay on average 0.60 eV higher in r²SCAN than in the RPA with G₀W₀'s edge, and 0.42 higher in HSE06 (20 and 14% of G₀W₀'s gap). DD-PBE0's and HISS's differed from the RPA's by 2 and 4% of it (root mean squares).", "lab_check": "No energy or level of this defect in an amorphous film was compared with a measurement, so those and their trends with composition are unchecked. In crystals, the enthalpies of making ZnCl₂, GaCl₃ and InCl₃ from their metals' oxides and Cl₂, with O₂ given off, were compared with measured ones, at 298 K and with r²SCAN's harmonic modes. HSE06's were 0.06 eV off for each Cl (a root mean square; 25% of these small enthalpies), within our bar of 0.2 eV, r²SCAN's 28%, DD-PBE0's 24% and HISS's 9%. HSE06's changes between metals were off by 12% of the measured changes, within our bar of 50%. None has dispersion, which would lower these open crystals, so errors may cancel there. HSE06's gap of amorphous InGaZnO₄ is 21% under measured ones, and DD-PBE0's and HISS's are 8 to 9% over.", "cell": {"atoms": "In36 Ga36 O108", "side_Å": 13.2, "film's_density_g/cm³": 6.02}, "site": "cell 3, site 111 (InGa2), an O that was chosen at random, apart from its cell's others", "that_O_in_the_perfect_film": {"its_metals_(and_how_many_O_each_has)": "Ga at 1.84 Å (4 O), Ga at 1.84 Å (4 O), In at 2.18 Å (6 O)", "Bader_charge_e": -1.32, "electron's_potential_energy_over_the_mean_at_O_eV": -0.13, "atoms_within_3.5_Å_of_it_xyz": "O 0.00 0.00 0.00; Ga -0.49 -1.71 0.47; Ga 0.39 0.63 -1.69; In -1.07 0.97 1.63; O -1.33 -1.05 2.12; O 2.18 0.03 -1.72; O -2.75 0.75 0.26; O -0.79 0.05 -2.96; O 0.89 2.40 -1.73; O 0.71 -2.61 1.49; O -1.51 -2.63 -0.71; O -1.25 2.89 0.55; O 0.45 1.47 2.94; O 2.65 2.15 0.69"}, "cell's_gap_eV": {"r²SCAN": 1.75, "HSE06": 2.8, "DD-PBE0": 3.75, "HISS": 3.79, "HSE06, relaxed": 2.83}, "calculated_static_permittivity_in_the_correction": 12.9, "charges": [{"charge": "+1", "starting_structures": "24", "it_is": "a chloride ion", "its_anions": [{"atom": "Cl", "its_metals_(and_how_many_O_each_has)": "Ga at 2.25 Å (3 O), In at 2.61 Å (5 O)", "Bader_charge_e": -0.65}], "from_the_chosen_site_Å": 0.57, "film's_change": {"furthest_move": "Ga by 0.90 Å", "move_over_0.5_Å": "1 Ga and 1 O", "bonds_made": "1 Ga–O"}, "atoms_within_3.5_Å_xyz": "Cl 0.00 0.00 0.00; Ga -1.17 -1.85 0.55; In -1.71 1.07 1.67; O 1.74 0.34 -2.10; Ga 0.08 1.17 -2.54; O -1.96 -0.96 2.04; O 0.06 -2.70 1.54; O 2.15 2.31 0.59; Ga 2.80 1.35 -0.86; O -3.17 0.76 0.09; O 0.43 2.75 -1.77; O -0.12 1.59 2.89; O -1.35 0.18 -3.09; O -2.15 -2.54 -0.77", "its_own_atoms'_wavenumbers_cm⁻¹": [319, 197, 117], "formation_energy_eV": {"r²SCAN": 1.95, "HSE06": 2.21, "DD-PBE0": 2.58, "HISS": 2.65, "HSE06, relaxed": 2.25}, "of_which_the_images'_correction_in_r²SCAN_eV": 0.09, "to_add_for_a_free_energy_eV": {"against": "1 bar of Cl₂ and 0.2 bar of O₂", "100 °C": -0.05}}, {"charge": "−1", "starting_structures": "42, of which 25 shared their charge with a band, or had no bond to hold it", "it_is": "a chloride ion, with two electrons trapped near it", "its_anions": [{"atom": "Cl", "its_metals_(and_how_many_O_each_has)": "In at 2.72 Å (6 O), In at 2.94 Å (5 O), In at 3.00 Å (6 O)", "Bader_charge_e": -0.71}], "trapped_electrons": {"of_the_highest_filled_level": "Ga with 3 O has 20% (and gains 0.66 e), Ga with 3 O has 17% (and gains 0.51 e)", "closest_of_those_metals": "Ga–Ga at 2.46 Å, against 3.30 in the perfect film"}, "from_the_chosen_site_Å": 2.41, "film's_change": {"furthest_move": "O by 1.80 Å", "move_over_0.5_Å": "2 O, 1 Ga and 1 In", "bonds_broken": "1 In–O", "bonds_made": "3 In–O"}, "atoms_within_3.5_Å_xyz": "Cl 0.00 0.00 0.00; In 0.63 2.32 1.26; O 1.67 -2.00 1.11; O 1.96 0.78 2.01; O 0.94 2.61 -0.95; In 0.73 -0.91 2.69; O -1.29 -2.63 -0.24; O -1.41 2.43 0.91; In 2.95 -0.39 0.31; Ga -2.19 -1.52 -1.41; Ga 1.47 1.44 -2.29; In -2.85 1.28 -0.13; O -3.08 -0.73 0.33; O -1.37 -0.91 2.73; Ga -1.91 -2.12 1.43; O -1.73 1.84 -1.99; O 2.71 0.20 -1.73; O 0.29 0.36 -3.33; Ga -1.61 0.30 -2.96", "its_own_atoms'_wavenumbers_cm⁻¹": [232, 210, 143], "trapped_electrons'_Kohn–Sham_level_from_the_conduction_edge_eV": {"r²SCAN": -0.75, "HSE06": -1.41, "DD-PBE0": -2.27, "HISS": -2.04, "HSE06, relaxed": -1.46}, "formation_energy_eV": {"r²SCAN": 3.57, "HSE06": 3.53, "DD-PBE0": 3.12, "HISS": 3.32, "HSE06, relaxed": 3.48}, "of_which_the_images'_correction_in_r²SCAN_eV": 0.12, "to_add_for_a_free_energy_eV": {"against": "1 bar of Cl₂ and 0.2 bar of O₂", "100 °C": -0.06}}], "between_the_charges'_forms_in_r²SCAN_Å": {"+1 and −1": 2.0}, "levels_from_the_conduction_edge_eV": {"(+1/−1)": {"r²SCAN": 0.81, "HSE06": 0.66, "DD-PBE0": 0.27, "HISS": 0.34, "HSE06, relaxed": 0.61}}, "stablest_of_these_charges_at_the_conduction_edge,_before_any_hop": {"r²SCAN": "+1", "HSE06": "+1", "DD-PBE0": "+1", "HISS": "+1", "HSE06, relaxed": "+1"}, "those_methods_agree_on_it": true, "formation_energy_of_this_site's_bare_vacancy,_before_any_settling_elsewhere,_by_charge_eV": {"+2": {"r²SCAN": 3.59, "HSE06": 3.71, "DD-PBE0": 4.5, "HISS": 4.59, "HSE06, relaxed": 3.78}, "0": {"r²SCAN": 4.1, "HSE06": 3.99, "DD-PBE0": 4.06, "HISS": 4.52, "HSE06, relaxed": 4.0}}, "energy_of_filling_it_from_½Cl₂,_with_electrons_at_the_conduction_edge_eV": {"from charge 0 to +1": {"r²SCAN": -2.14, "HSE06": -1.78, "DD-PBE0": -1.48, "HISS": -1.87, "HSE06, relaxed": -1.76}, "from charge +2 to +1": {"r²SCAN": -1.64, "HSE06": -1.5, "DD-PBE0": -1.92, "HISS": -1.94, "HSE06, relaxed": -1.53}}, "if_it_parts_into_that_vacancy_and_a_distant_ion": {"added_ions_compared_in_this_cell": 1, "formation_energy_of_the_lowest_at_−1_eV": {"r²SCAN": -0.31, "HSE06": -0.08, "DD-PBE0": -0.52, "HISS": -0.61, "HSE06, relaxed": -0.14}, "its_sum_with_the_neutral_vacancy's_eV": {"r²SCAN": 3.79, "HSE06": 3.91, "DD-PBE0": 3.54, "HISS": 3.91, "HSE06, relaxed": 3.86}, "that_sum_over_the_searched_form_at_−1_eV": {"r²SCAN": 0.22, "HSE06": 0.38, "DD-PBE0": 0.42, "HISS": 0.59, "HSE06, relaxed": 0.38}, "level_(+1/−1)_with_that_sum,_from_the_conduction_edge_eV": {"r²SCAN": 0.92, "HSE06": 0.85, "DD-PBE0": 0.48, "HISS": 0.63, "HSE06, relaxed": 0.81}}, "notes": ["At charge −1 the ion lies 2.4 Å from its site, so that form may be better seen as an added ion near a neutral vacancy.", "In r²SCAN, HSE06, DD-PBE0, HISS and relaxed HSE06 it's a shallow donor here, unless the ion can leave its site behind, and this form at −1 is at most metastable."], "note_on_the_runs": "A run of rough relaxations has up to four, with the time of all and the steps of the longest.", "run_times": ["rough r²SCAN relaxations of a search, in our DFT code, 29 runs (180 atoms): 91 to 2,331 s each on 4 vCPUs (AMD EPYC, Intel Xeon).", "relaxations with a learned potential, and not DFT (180 atoms): 6 s on one shared H100.", "r²SCAN relaxation and single point, in our DFT code, 2 runs (180 atoms): 195 to 251 s each on 8 vCPUs (AMD EPYC).", "single points in HSE06, DD-PBE0, HISS, with the search for lower states, in our DFT code, 2 runs (180 atoms): 43 to 74 s each on one H100.", "HSE06 relaxation and single point, in our DFT code, 2 runs (180 atoms): 24 to 27 s each on one H100.", "r²SCAN force constants by finite differences, in our DFT code, 3 runs (180 atoms): 275 to 742 s each on 8 vCPUs (AMD EPYC, Intel Xeon).", "the molecule Cl₂ in each method, with its modes, in our DFT code (2 atoms): 314 s on 8 vCPUs (Intel Xeon).", "the molecule O₂ in each method, in our DFT code (2 atoms): 256 s on 8 vCPUs (AMD EPYC).", "rough r²SCAN relaxations of a search, in our DFT code (180 atoms): 62 s on 8 vCPUs (AMD EPYC).", "r²SCAN relaxation and single point, in our DFT code (180 atoms): 14 s on one H200.", "single points in HSE06, DD-PBE0, HISS, with the search for lower states, in our DFT code (180 atoms): 44 s on one H200.", "HSE06 relaxation and single point, in our DFT code (180 atoms): 23 s on one H200.", "single points in r²SCAN, HSE06, DD-PBE0, HISS, with the search for lower states, in our DFT code (180 atoms): 140 s on one H200.", "single points in HSE06, with the search for lower states, in our DFT code (180 atoms): 39 s on one H200."]}